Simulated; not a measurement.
{"formula": "Y5Sb3", "space_group": "P6_3/mcm", "property": "Mössbauer parameters", "of": {"nucleus": "121Sb"}, "method": {"name": "r²SCAN+rVV10", "program": "dft", "known_error": "In our tests its isomer shifts missed 16 measured ones by 0.5 mm/s on average, and its quadrupole couplings missed 83 measured ones of various elements, three of them Sb's, by 10% in the median."}, "notes": ["The parameters are for atoms at rest. Velocities are for the γ ray of 37.13 keV. The coupling is eQVzz, for the ground level's tabulated quadrupole moment Q of −543 mb (Stone, IAEA, INDC(NDS)-0833, 2021).", "The hyperfine field rests on the calculated magnetic order, leaves out its orbital and dipolar parts, and isn't given as a value. At Sb in Pd₂MnSb it was 15% too large (Phys. Rev. C 13, OSTI 7362589).", "The isomer shift is against InSb, from the density at the nucleus by a straight line that is fitted to the measured shifts of 16 sites. In our tests that line put InSb itself at +0.47 mm/s, and not at zero. How well it ranks similar crystals hasn't been tested.", "Spin–orbit coupling is left out, which can move the gradients at and beside Sb. In our tests it moved some heavy elements' by next to nothing, and Bi's in Bi₂Se₃ by over half.", "The gradients are those of the magnetic state, whose order, uneven filling of the orbitals or slight distortion can give a site a gradient or an asymmetry that the structure's symmetry forbids."], "caution": "The crystal's structure or ground state is in some doubt; see the notes after the results.", "structure": {"cell": {"a": 8.953, "c": 6.298}, "sites": [["Y", "4d", "1/3", "2/3", 0], ["Y", "6g", 0.2485, 0, 0.25], ["Sb", "6g", 0.6125, 0, 0.25]], "relaxed_in": "r²SCAN+rVV10", "starting_structure": "a calculated one from the Materials Project"}, "values": {"sites": {"Sb": {"isomer_shift_mm_per_s": 1.68, "quadrupole_coupling_mm_per_s": -2.93, "Vzz_1e21_V_per_m2": 6.68, "asymmetry": 0.18, "Vzz_axis": "along c", "contact_hyperfine_field_T": null}}}, "ground_state": {"method": "r²SCAN+rVV10", "program": "dft", "energy_above_hull_meV_per_atom": 0, "magnetic_order": "ferromagnetic", "kind_of_order_is_decided_in_this_method": false}, "notes_on_the_results": {"notes": ["At Sb the calculation gives a contact hyperfine field of −3.4 T, counted as positive along the crystal's net spin moment.", "By Löwdin's projections, Sb's valence shell holds 1.48 s and 3.85 p electrons, of which the p orbital along the axis of Vzz holds 1.26 electrons, and the two across it 1.29 each on average. These counts move charge from anions to cations, so they compare only between sites with like neighbours, and to about 0.03 electron. In our tests an imbalance of under 0.2 electron followed the gradient poorly. In a few test crystals an s electron was worth about −19 mm/s of shift, and a p electron +1.", "The remaining notes are on the crystal's structure and ground state.", "Learned potentials relaxed some other structures of this formula and put them higher, and DFT didn't calculate them, so one may still be lower.", "The magnetic order is undecided, since the lowest states are too close to rank with confidence. DFT often gives a metal weak moments that the real one lacks, so this one's may not be real."]}, "run_times": {"this_property": ["r²SCAN+rVV10 single point with electric field gradients, 2 runs (16 atoms, spin-polarised): 57 s (288 k-points) and 79 s (490 k-points) on 16 vCPUs (AMD EPYC).", "r²SCAN+rVV10 single point (16 atoms, 288 k-points, spin-polarised): 65 s on 16 vCPUs (AMD EPYC).", "Together these used 54 vCPU-minutes."]}}